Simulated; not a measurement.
{"formula": "BaSi2O5", "space_group": "C2/c", "property": "Seebeck coefficient against doping and temperature", "of": {"carriers": "holes"}, "method": {"name": "Boltzmann equation at a constant relaxation time, on HSE06's bands with spin–orbit coupling, as our own script fitted them to its levels and r²SCAN's", "program": "The DFT code and BoltzTraP2 26.3.1", "known_error": "In our only tests with gaps over 1 eV in r²SCAN, on three oxides and TiCoSb, whose gaps reach 2.2 eV, it fell short of all 14 measured coefficients, typically by a third. Our checks add no k-points between the lines that a note describes, so a value can occasionally be off by several times what they show, above all where many bands cross near an edge, as in a supercell."}, "notes": ["Each mass is that of one parabolic band with as many holes and the same conductivity or Seebeck coefficient.", "The values without an axis are for grains of all orientations side by side. In so low a symmetry the axes are the conductivity's principal ones, which are found anew at each doping and temperature.", "While one sign of carrier conducts, the coefficient depends on how the relaxation time changes with energy, and not on its length. The second set of values has scattering in proportion to the density of states, which in doped crystals missed measurements by more, nearly always falling short, and sometimes had the wrong sign.", "Doping only moves the Fermi level in the static crystal's bands, which is crude at 10²¹ per cm³. Phonon drag and polarons are left out, and whether the crystal can be so doped or so heated isn't calculated.", "The remaining notes are on the crystal's structure and ground state.", "The gap in r²SCAN is typically 20 to 30% too narrow, by our tests."], "caution": "Some of these results are doubtful; see the notes after them.", "values": {"net_doping_per_cm3": [1e+18, 1e+19, 1e+20, 1e+21], "seebeck_coefficient_microvolt_per_K": {"300 K": [680, 482, 286, 109], "600 K": [773, 574, 377, 188], "900 K": [829, 630, 433, 240]}, "seebeck_coefficient_with_scattering_by_density_of_states_microvolt_per_K": {"300 K": [625, 427, 232, 73], "600 K": [724, 525, 328, 140], "900 K": [779, 580, 382, 189]}, "seebeck_coefficient_by_axis_microvolt_per_K": {"best conducting": {"300 K": [688, 490, 293, 105], "600 K": [755, 557, 359, 162], "900 K": [799, 601, 402, 206]}, "second": {"300 K": [null, null, null, null], "600 K": [null, null, null, null], "900 K": [null, null, null, null]}, "third": {"300 K": [null, null, null, null], "600 K": [null, null, null, null], "900 K": [null, null, null, null]}}, "conductivity_over_relaxation_time_1e18_per_ohm_m_s": {"300 K": [0.0028, 0.028, 0.27, 1.9], "600 K": [0.0016, 0.016, 0.15, 1.3], "900 K": [0.0011, null, null, null]}, "conductivity_over_relaxation_time_by_axis_1e18_per_ohm_m_s": {"best conducting": {"300 K": [0.0051, 0.051, 0.49, 3.6], "600 K": [0.0027, 0.027, 0.27, 2.2], "900 K": [0.0017, 0.017, 0.17, 1.5]}, "second": {"300 K": [null, null, null, null], "600 K": [null, null, null, null], "900 K": [null, null, null, null]}, "third": {"300 K": [null, null, null, null], "600 K": [null, null, null, null], "900 K": [null, null, null, null]}}, "fermi_level_below_the_valence_band_top_eV": {"300 K": [-0.15, -0.09, -0.03, 0.04], "600 K": [-0.37, -0.25, -0.13, 0.0], "900 K": [-0.61, -0.43, -0.25, -0.06]}, "conductivity_mass_in_electron_masses": {"300 K": [9.9, 9.9, 10, 15], "600 K": [18, 18, 18, 21], "900 K": [26, null, null, null]}, "seebeck_mass_in_electron_masses": {"300 K": [4.3, 4.3, 4.2, 4.0], "600 K": [4.3, 4.3, 4.3, 4.3], "900 K": [4.5, 4.5, 4.5, 4.5]}, "highest_power_factor_over_relaxation_time_1e10_W_per_m_K2_s": {"300 K": 2.9, "600 K": 4.6, "900 K": null}, "doping_at_that_power_factor_per_cm3": {"300 K": 4e+20, "600 K": 1e+21, "900 K": null}, "seebeck_coefficient_at_that_power_factor_microvolt_per_K": {"300 K": 184, "600 K": 188, "900 K": null}, "gap_of_these_bands_eV": 6.57}, "structure": {"cell": {"a": 23.231, "b": 4.657, "c": 13.655, "beta": 97.53}, "sites": [["Ba", "4a", 0, 0, 0], ["Ba", "8f", 0.1638, 0.4523, 0.4362], ["Si", "8f", 0.0664, 0.1069, 0.7711], ["Si", "8f", 0.1022, 0.4116, 0.1504], ["Si", "8f", 0.237, 0.3758, 0.1795], ["O", "4e", 0, 0.77, 0.25], ["O", "8f", 0.0705, 0.4665, 0.5498], ["O", "8f", 0.0693, 0.1217, 0.1807], ["O", "8f", 0.0864, 0.0064, 0.3789], ["O", "8f", 0.1077, 0.3792, 0.7476], ["O", "8f", 0.1687, 0.322, 0.1355], ["O", "8f", 0.2297, 0.0072, 0.9061], ["O", "8f", 0.2369, 0.4354, 0.7806]], "relaxed_in": "r²SCAN", "starting_structure": "a measured one from the Crystallography Open Database"}, "ground_state": {"method": "r²SCAN", "program": "dft", "energy_above_hull_meV_per_atom": 0, "magnetic_order": "none"}, "notes_on_the_results": {"notes": ["The holes are so heavy that they may hop rather than move in bands, which the calculation assumes.", "The bands are r²SCAN's, corrected by a fit to HSE06's own levels at 36 k-points. Near the edges the fit misses a point that is left out of it by about 2 meV, on average.", "The bands have a gap of 6.57 eV, against a gap of 5.47 eV in r²SCAN with spin–orbit coupling.", "The sums count the calculated bands' states within 1.2 eV of the band edges, with BoltzTraP2's limit on the Fermi function's argument (fd._FD_XMAX) set to 60. For the second set, our script finds the mean squared velocity at each energy in bins of 0.005 meV, on up to eight randomly shifted k-meshes.", "BoltzTraP2 interpolated the bands from 874 k-points that symmetry leaves distinct, and misses further points near the edges by about 1 meV. The crystal's lattice planes lie up to 13.5 Å apart, so each k-point near a band edge was put on a line of 16 across the zone, at right angles to those planes. As a check, the sums were repeated with lines of half as many, and with a Fourier series that is smoother from one line to the next, each time with other random shifts. That changes the given tables of Seebeck coefficients and conductivities by 5% or less, with a coefficient's size taken as at least 86 μV/K and at most 500. Any that it changes by over 5%, or doesn't give, is null, as is an axis's coefficient wherever its conductivity is. So is any mass or power factor that rests on one, or itself changes by over 10%, or whose best doping isn't settled.", "The highest power factor is sought among the dopings of 10¹⁷ to 10²¹ per cm³ that give the coefficient the carriers' own sign, and leave the Fermi level within 0.5 eV of the gap. At 600 K it is still rising at one of those limits."]}, "run_times": {"this_property": ["r²SCAN+SOC single point with band energies, 5 runs (48 atoms, 15 k-points): from 25 s (bands at 6 k-points) to 1.7 min (bands at 46 k-points) on 16 vCPUs (AMD EPYC), summing to 6.1 min.", "Gaussian-process model of a hybrid's correction to the bands, 3 runs: 1 s each on 4 vCPUs (AMD EPYC), summing to 3 s.", "HSE06+SOC single point with band energies, 5 runs (48 atoms, 10 k-points, bands at 6 k-points, light settings): 11 to 13 min each on 8 vCPUs (AMD EPYC), summing to 60 min.", "r²SCAN+SOC single point with band energies, 14 runs (48 atoms, 15 k-points): from 3.5 min to 7.5 min (both of those: bands at 55 k-points) on 16 vCPUs (Intel Xeon), summing to 70 min.", "BoltzTraP2, band interpolation and Boltzmann transport, 3 runs (48 atoms, 30 bands): from 25 s (442 irreducible k-points) to 37 s (874 irreducible k-points) on 4 vCPUs (Intel Xeon), summing to 96 s.", "Together these used 28 vCPU-hours."]}}